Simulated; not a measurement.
{"formula": "CaGdCuTe3", "space_group": "Cmcm", "property": "band gap", "method": {"name": "HSE06, without phonons or spin–orbit coupling, but for the values that name the coupling", "program": "dft", "known_error": "In our tests on 80 compounds of Cu or Ag, HSE06 missed the measured gap by 0.35 eV on average, and was usually too narrow."}, "notes": ["HSE06's band edges were sought on its k-mesh, at points where the ground state's bands lie at or near their edges, and where its own levels pointed to a narrower gap. So a place that symmetry doesn't fix is usually taken from those bands, and is only rough.", "That is with the moments along c, and is only an estimate, since a magnet's band edges may be other states in the two methods.", "Coordinates of k are in the reciprocal axes of the conventional cell.", "The remaining notes are on the crystal's structure and ground state.", "r²SCAN+rVV10 can choose the wrong magnetic order, or give one to a crystal that really has none."], "caution": "The crystal's structure or ground state is in some doubt; see the notes after the results.", "structure": {"cell": {"a": 4.248, "b": 14.132, "c": 11.354}, "sites": [["Ca", "4c", 0, 0.2409, 0.25], ["Gd", "4a", 0, 0, 0], ["Cu", "4c", 0, 0.526, 0.25], ["Te", "4c", 0, 0.9127, 0.25], ["Te", "8f", 0, 0.3548, 0.5731]], "relaxed_in": "r²SCAN+rVV10", "starting_structure": "a calculated one from the Alexandria database"}, "values": {"band_gap_eV": 1.08, "gap_type": "indirect", "valence_top_at": "Γ", "conduction_bottom_at": "zone-boundary point k = (0, 1, 0)", "least_direct_gap_eV": 1.41, "least_direct_gap_at": "near k = (0, 0.56, 0)", "band_gap_with_spin_orbit_eV": 0.89}, "ground_state": {"method": "r²SCAN+rVV10", "program": "dft", "energy_above_hull_meV_per_atom": 15, "band_gap_eV": 0.77, "band_gap_with_spin_orbit_eV": 0.58, "magnetic_order": "antiferromagnetic", "kind_of_order_is_decided_in_this_method": false}, "notes_on_the_results": {"notes": ["The gap with spin–orbit coupling is HSE06's, less the 0.19 eV that the coupling takes from the gap in r²SCAN+rVV10 on this structure.", "The remaining notes are on the crystal's structure and ground state.", "The magnetic order is undecided, since the lowest states are too close to rank with confidence.", "The gap depends on the order: in r²SCAN+rVV10 and on the same k-points, another state, with a net moment of 7.0 μB per formula unit, has a gap that is 0.22 eV narrower."]}, "run_times": {"this_property": ["HSE06 single point with band energies (12 atoms, 24 k-points, bands at 3 k-points, spin-polarised): 57 s on 16 vCPUs (Intel Xeon).", "PBEsol+U single point (12 atoms, 10 k-points, spin-polarised): 15 s on 4 vCPUs (Intel Xeon).", "HSE06 single point (12 atoms, 24 k-points, spin-polarised): 44 s on 16 vCPUs (Intel Xeon).", "Together these used 28 vCPU-minutes."]}}